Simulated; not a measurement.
{"formula": "BiWO4F", "space_group": "C2/m", "property": "spin–orbit splittings at the band edges", "method": {"name": "r²SCAN with spin–orbit coupling", "program": "dft", "known_error": "In our tests on 11 semiconductors with no atom heavier than tellurium, r²SCAN's split-off energies were typically 5% under the measured ones (in Carrier and Wei, arXiv:cond-mat/0403409), while its gaps are usually too narrow, and its spin splittings have had only one test against measurement (Sakano et al., arXiv:1205.3005)."}, "notes": ["The bands, and so the gap, were made self-consistent with spin–orbit coupling, with no atom moved.", "The crystal has an inversion, which with time reversal keeps every level twofold, so no band's spins are split.", "Coordinates of k are in the reciprocal axes of the conventional cell.", "The remaining notes are on the crystal's structure and ground state.", "With spin–orbit coupling a gap in r²SCAN is usually too narrow, so it needn't be nearer the real one than the gap without."], "structure": {"cell": {"a": 9.812, "b": 7.468, "c": 7.184, "beta": 107.96}, "sites": [["Bi", "4i", 0.2009, 0, 0.1318], ["W", "4i", 0.3493, 0, 0.7108], ["O", "4i", 0.25, 0, 0.4574], ["O", "4i", 0.4665, 0, 0.2572], ["O", "8j", 0.1946, 0.3103, 0.1673], ["F", "4i", 0.0105, 0, 0.8266]], "relaxed_in": "r²SCAN", "starting_structure": "a calculated one from the Alexandria database"}, "values": {"r²SCAN_gap_without_the_coupling_eV": 4.53, "r²SCAN_gap_with_the_coupling_eV": 3.96, "valence_top_at": "near k = (0.67, 0, 0.21)", "conduction_bottom_at": "near k = (0.83, 0, −0.21)", "valence_spin_splitting_meV": 0, "valence_spin_splitting_coefficient_α_eV_Å": 0, "conduction_spin_splitting_meV": 0, "conduction_spin_splitting_coefficient_α_eV_Å": 0}, "ground_state": {"method": "r²SCAN", "program": "dft", "energy_above_hull_meV_per_atom": 41, "magnetic_order": "none"}, "notes_on_the_results": {"notes": ["Without the coupling, neither edge is a threefold level that lies clear of the other bands, so no split-off energy is given.", "The remaining notes are on the crystal's structure and ground state.", "Without spin–orbit coupling, a wide gap in r²SCAN of an oxide of Bi is typically within about 10% of the measured edge of absorption."]}, "run_times": {"this_property": ["r²SCAN+SOC single point with band energies (14 atoms, 45 k-points, with a search for the band edges over many further k-points): 15 s on 16 vCPUs (AMD EPYC)."]}}